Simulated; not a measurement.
{"formula": "Sr2CuGa3Sn4", "space_group": "P-4m2", "property": "Bader charges", "method": {"name": "r²SCAN, with Bader's analysis of the density", "program": "our DFT code", "known_error": "In our tests on over 100 crystals, our DFT code's and VASP's mean charges of an element differed by 0.01 e in the median, and by about 0.3 e at most, in perchlorates, where our DFT code's match a calculation with all the electrons."}, "notes": ["Sites are numbered by element in the order of the structure's list, and are given only where an element's atoms differ by 0.05 e or more.", "A Bader charge is not an oxidation state: in a salt it's usually smaller, and in an alloy it also counts how the atoms share the space.", "Our own script averages the atoms' charges, and gives any maximum of the density on a bond between two like atoms of a non-metal or metalloid to those atoms.", "Electrons between the atoms, as in an electride, count as an atom's unless the density has a maximum there.", "The values leave out spin–orbit coupling.", "The remaining notes are on the crystal's structure and ground state.", "r²SCAN puts grey tin, the reference for Sn, about 0.1 eV per atom too far below white tin, the metal (against the real difference in Mehl et al., arXiv:2010.07168). So a metal's formation energy can be about 0.1 eV too high for each Sn atom, as our fit to measured intermetallics also finds, with a wide scatter. That changes its energy above the hull only where elemental Sn is a competing phase."], "structure": {"cell": {"a": 4.866, "c": 10.658}, "sites": [["Sr", "2g", 0, 0.5, 0.2311], ["Cu", "1a", 0, 0, 0], ["Ga", "1b", 0.5, 0.5, 0], ["Ga", "2g", 0, 0.5, 0.6305], ["Sn", "1c", 0.5, 0.5, 0.5], ["Sn", "1d", 0, 0, 0.5], ["Sn", "2g", 0, 0.5, 0.8796]], "relaxed_in": "r²SCAN", "starting_structure": "a calculated one from the Alexandria database"}, "values": {"mean_charges_e": {"Sr": 1.42, "Cu": -0.37, "Ga": -0.28, "Sn": -0.41}, "charges_of_unlike_sites_e": {"Sn1": -0.32, "Sn2": -0.32, "Sn3": -0.5}, "mean_basin_volumes_Å3": {"Sr": 21.2, "Cu": 20.1, "Ga": 22.6, "Sn": 30.5}}, "ground_state": {"method": "r²SCAN", "program": "our DFT code", "energy_above_hull_meV_per_atom": 98, "magnetic_order": "none"}, "run_times": {"this_property": ["Our DFT code, r²SCAN single point with Bader charges (10 atoms, 384 k-points): 67 s on 4 vCPUs (Intel Xeon)."]}}